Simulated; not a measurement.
{"formula": "AgAuF6", "space_group": "P312", "property": "Pockels effect", "method": {"name": "r²SCAN perturbation theory for χ⁽²⁾, the Raman tensors, the Born charges and the vibrations at Γ, in a clamped cell at 0 K and at low optical frequency", "program": "The DFT code, with our own scripts for combining those by Veithen, Gonze and Ghosez's formula", "known_error": "In our tests on three crystals whose gaps in r²SCAN are under 1.5 eV, CdSe's r was 0.9 times the measured one, GaAs's 1.4 times, and CuCl's had the wrong sign."}, "notes": ["r is in Voigt's notation, with x along a and z along c. Symmetry gives the entries that aren't listed, and all change sign in the inverted crystal.", "Each largest value is over all polarisations of the light and directions of the field. The field's sense, which isn't given, is the one that makes r positive, and its parts' signs follow that.", "A field E changes the refractive index n by −n³rE/2.", "The values leave out spin–orbit coupling.", "The remaining notes are on the crystal's structure and ground state.", "r²SCAN puts Cu's and Ag's filled d levels too high, so such a compound's gap is typically 1 to 2 eV too narrow, and can close."], "structure": {"cell": {"a": 5.133, "c": 5.146}, "sites": [["Ag", "1a", 0, 0, 0], ["Au", "1d", "1/3", "2/3", 0.5], ["F", "6l", 0.0303, 0.3598, 0.2741]], "relaxed_in": "r²SCAN", "starting_structure": "a calculated one from the Alexandria database"}, "values": {"largest_r_pm_per_V": 30.5, "largest_n3r_pm_per_V": 703, "largest_n3r_over_the_permittivity_along_the_field_pm_per_V": 67.5, "of_the_largest_r": {"light_polarised": "along a", "field": "at θ = 90° from z and φ = 90° from x", "electrons_part_pm_per_V": 24.5, "ions_part_pm_per_V": 6.02, "clamped_permittivity_along_the_field": 10.4, "vibrations_that_give_most": [{"frequency_cm-1": 74, "part_pm_per_V": 3.2, "kinetic_energy": "79% on F and 17% on Ag"}, {"frequency_cm-1": 225, "part_pm_per_V": 1.22, "kinetic_energy": "88% on F"}, {"frequency_cm-1": 461, "part_pm_per_V": 0.93, "kinetic_energy": "99% on F"}]}, "r_pm_per_V": {"r22": 30.5, "r41": 0.71}, "electrons_parts_pm_per_V": {"r22": 24.5, "r41": 0.0}, "ions_parts_pm_per_V": {"r22": 6.02, "r41": 0.71}, "refractive_indices_for_light_polarised": {"across c": 2.844, "along c": 3.48}}, "ground_state": {"method": "r²SCAN", "program": "dft", "energy_above_hull_meV_per_atom": 0, "magnetic_order": "none"}, "notes_on_the_results": {"notes": ["The electrons' response keeps r²SCAN's own gap, which is about 0.9 eV on its k-mesh, though a mesh can miss the band edges. The cell is clamped, as above its acoustic resonances, so the part that a piezoelectric strain adds is left out.", "The product n³r is largest for about the same light and field as r.", "The ratio of n³r to the clamped permittivity along the field is largest for about the same light and field as r."]}, "run_times": {"this_property": ["r²SCAN DFPT Raman tensors and χ⁽²⁾ with their ground state (8 atoms, 5×5×5 k-mesh, 7×7×7 k-mesh for the density and further k-points of its own for the field's response): 70 s on 16 vCPUs (AMD EPYC).", "r²SCAN DFPT Γ-point phonons, permittivity and Born charges with their ground state (8 atoms, 6×6×6 k-mesh, further k-points of its own for the field's response): 27 s on 16 vCPUs (AMD EPYC).", "Together these used 26 vCPU-minutes."]}}